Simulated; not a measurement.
{"step": "Zr(CH3O)(MeCp)2(CH3)* → Zr(CH3O)(MeCp)2* + CH3*", "abbreviations": {"MeCp": "methylcyclopentadienyl, C6H7"}, "face": "ZrSi₂(021)", "about": "Part of a network of reactions for the thermal atomic layer deposition of ZrSi2 on itself. The slab was cut from the crystal at rev-vdW-DF2's lattice (a = 3.698, b = 14.789, c = 3.674 Å), and is 8.9 Å thick, with its lowest 56% of atoms held and Si outermost. In rev-vdW-DF2 it had the lowest surface energy, by only 2.8%, of 36 endings of 9 low-index faces that aren't polar, each in its smallest cell, at chemical potentials midway between those of the film's equilibria with its two neighbouring solids. In rev-vdW-DF2's tests of this slab with Cl, CO and an adatom, a finer k-mesh than the energies' moved an energy of adsorption by up to 0.02 eV (1.3%), a wider cell (where the site was the same) by 0.03 eV (2.3%), and more held layers by 0.10 eV (7.1%), where the percentages are of those energies' mean size. By rev-vdW-DF2's static energies this ending would take up more Si even at the film's Si-poor limit, so a lone fragment here binds to a face that would probably be partly covered.", "method": "Plane-wave PAW DFT in our DFT code. rev-vdW-DF2 made the structures and vibrations, from starts that learned potentials proposed, and r²SCAN+rVV10, optB88-vdW and RPBE are single points on those structures. optB88-vdW is close kin to rev-vdW-DF2, so their agreement shows little, and RPBE has no dispersion, so it binds large fragments too weakly. A star marks what is adsorbed. Each fragment is alone in its cell on a clean face, where a film that grows is crowded and rough. Energies are electronic, with no zero-point energy unless they say so. The slab is Zr30Si60, with its lowest 50 atoms held, in a cell of 1.53 nm² by 30 Å, with a dipole correction. Its k-mesh is 2×2 shifted for structures and 2×2 shifted for energies, which are extrapolated from a Gaussian smearing of 0.2 eV. Each energy had a search for lower electronic states. rev-vdW-DF2's also tested for a magnet, and the other methods have spin only where it found one. Wavenumbers are with the slab held still, so by the reduced mass the stretch of a bond to one of its atoms is too low, by up to about half where that atom is much the lighter. Reactants and products are each at their lowest found, and apart, from runs that aren't among those timed here. For a metal complex that any cycle doses, a whole silane, H2, O2, O3 and N2O, that is only among the forms in which it lands from the gas. Free molecules and solids were relaxed in rev-vdW-DF2 too, in cells and meshes of their own, and each method has one cutoff for them and the slab. Atoms count as bonded within 1.22 times the sum of their covalent radii plus 0.1 Å, and hollows of different stacking aren't told apart.", "search": "The learned potential PET-MAD began 36 scans and 80 guesses with the bonds half made, and refined the lowest. Another learned potential climbed from 32 copies of the lowest tops. DFT tried 4 of the lowest paths, and a lower one may exist. Moves between sites and conformers are taken to be faster than the step. One calculator jumped between all these structures, which is the likely cause of any warning on its trajectory's energy.", "known_errors": ["Against 15 barriers of small molecules on Ru, Rh, Ir and NiAl, derived from measurements (three are those of functionals that match molecular beams, one of them RPBE), the mean absolute error was 0.41 eV (46% of the mean size) in rev-vdW-DF2, 0.50 (55%) in r²SCAN+rVV10, 0.35 (39%) in optB88-vdW and 0.16 (18%) in RPBE. On average rev-vdW-DF2 put the 7 from the gas 0.56 eV (77%) too low, the 5 splittings on the surface 0.29 eV (31%) too low and the 3 recombinations 0.28 eV (22%) too high. In rev-vdW-DF2, 29 differences between them of over 0.2 eV (0.87 on average) were 58% off, and 86% had the right sign. So rev-vdW-DF2 missed our pass mark (0.2 eV and 25%, with differences under 50% off and 85% right in sign). RPBE met it. Trends between faces are barely tested. No measured case had a halogen, a precursor or a large ligand, or was on Mo or a silicide.", "In all 26 whole reactions that were checked against tabulated enthalpies (of metal halides, carbonyls and RuO₄), all four methods put the way from the gaseous precursor to the film too far uphill, by a mean 1.6 to 1.9 eV a molecule (47% to 57% of the mean size). Their spread doesn't show this error, and how it's shared among the steps is unknown.", "A random 162 steps were searched again on PET-MAD alone, about three times as hard and from another seed. In rev-vdW-DF2 its top was over 0.1 eV lower (about 14% of a typical barrier) in 24, and that much higher in 11. Only 10 of the lower ones were converged saddles that lead to the products, and those were at most 0.5 eV lower.", "As a test of the program alone, VASP made r²SCAN+rVV10 single points on the same structures for 1099 steps of smaller fragments without spin. Its barriers differed from our DFT code's by a mean 0.004 eV (0.6% of their mean size), and by at most 0.03."], "outcome": "On the lowest proposed path DFT couldn't converge this step's saddle, so the barrier is only an estimate, which may be too high or too low. The top is no stationary point: DFT relaxed it with its reacting coordinates held where PET-MAD's path was highest, and with springs on any other bond within the adsorbate that was about to part. ", "reaction_energy_eV": {"rev-vdW-DF2": -1.16, "r²SCAN+rVV10": -1.2, "optB88-vdW": -1.1, "RPBE": -0.54, "range": "0.66 eV, 66% of their mean size (0.10 eV without RPBE)", "signs": "agree"}, "in_rev-vdW-DF2": {"apart": {"Zr(CH3O)(MeCp)2(CH3)*": "C to 1 Si and 1 Zr; H to 1 Zr", "Zr(CH3O)(MeCp)2*": "Zr to 2 Si and 1 Zr; O to 1 Si", "CH3*": "C to 1 Si and 1 Zr; H to 1 Zr"}, "at_the_top": {"bonds_to_the_slab_Å": {"C2–Si(s)": [1.94], "C2–Zr(s)": [2.79], "H4–Zr(s)": [2.28]}, "own_bonds_Å": {"Zr1–C10": 2.53, "C6–C10": 1.5, "Zr1–C11": 2.48, "C10–C11": 1.43, "Zr1–C13": 2.52, "C11–C13": 1.43, "Zr1–C15": 2.52, "C13–C15": 1.41, "Zr1–C17": 2.52, "C10–C17": 1.42, "C15–C17": 1.43, "Zr1–C23": 2.55, "C19–C23": 1.5, "Zr1–C24": 2.52, "C23–C24": 1.42, "Zr1–C26": 2.49, "C24–C26": 1.43, "Zr1–C28": 2.52, "C26–C28": 1.42, "Zr1–C30": 2.52, "C23–C30": 1.43, "C28–C30": 1.42, "Zr1–O36": 1.93, "C32–O36": 1.4}, "bader_charge_e": -0.36, "bader_charges_e": {"Zr1": 1.99, "C2": -0.7, "C6": 0.04, "C10": -0.1, "C11": -0.2, "C13": -0.14, "C15": -0.17, "C17": -0.17, "C19": 0.04, "C23": -0.11, "C24": -0.15, "C26": -0.18, "C28": -0.15, "C30": -0.18, "C32": 0.53, "O36": -1.17}, "work_function_eV": {"clean": 4.93, "with_it": 3.48}, "d_band_centre_of_the_bonded_atoms_when_clean_eV": 1.31, "moment_of_the_cell_μB": 0.48, "largest_move_of_a_slab_atom_Å": 0.18, "wavenumbers_cm-1": "20 33 38 42 47 54 58 62 64 76 85 97 116 121 148 158 167 168 187 207 218 276 285 298 323 328 332 348 354 483 502 596 603 612 612 624 625 724 767 771 780 783 786 823 830 838 841 865 872 922 923 961 966 1012 1013 1016 1024 1031 1038 1058 1061 1112 1124 1133 1217 1222 1223 1230 1239 1311 1338 1340 1365 1366 1377 1382 1387 1394 1405 1409 1420 1426 1430 1435 1444 1447 1477 1480 2683 2841 2875 2931 2934 2940 2965 2983 2990 2992 3011 3018 3082 3115 3118 3119 3122 3132 3144 3152"}}, "notes": ["Zr(CH3O)(MeCp)2(CH3)* is taken as it lands from the gas, with no full bond from its Zr to the slab. A form with one may be much lower, and may be the one in which it lands on another face.", "Whatever has over nine atoms other than H is in a wider cell than the rest. Each energy is taken against its own cell's clean slab."], "run_times": ["a search for a fragment's poses with the learned potential PET-MAD (126 atoms): 1,315 s on 16 vCPUs (Intel Xeon).", "a search for a step's saddles with the learned potential PET-MAD (126 atoms): 2,460 s on 16 vCPUs (AMD EPYC).", "rev-vdW-DF2 search for a saddle and its ends in our DFT code, with the learned potential PET-MAD choosing the steps, 2 runs (126 atoms): 399 to 7,024 s each on 16 vCPUs (AMD EPYC, Intel Xeon).", "rev-vdW-DF2 relaxation of a slab in our DFT code (90 atoms): 52 s on 16 vCPUs (AMD EPYC).", "rev-vdW-DF2 single point on a slab in our DFT code, with a search for lower electronic states, 3 runs (90 to 126 atoms): 37 to 380 s each on 16 vCPUs (AMD EPYC, Intel Xeon).", "r²SCAN+rVV10 single point on a slab in our DFT code, with a search for lower electronic states, 2 runs (90 to 126 atoms): 193 to 893 s each on 16 vCPUs (Intel Xeon).", "optB88-vdW single point on a slab in our DFT code, with a search for lower electronic states, 2 runs (90 to 126 atoms): 37 to 289 s each on 16 vCPUs (AMD EPYC, Intel Xeon).", "RPBE single point on a slab in our DFT code, with a search for lower electronic states, 2 runs (90 to 126 atoms): 56 to 166 s each on 16 vCPUs (AMD EPYC, Intel Xeon).", "searches for saddles and their ends with a learned potential, and not DFT (126 atoms): 19 s on one shared H100.", "rev-vdW-DF2 force constants of an adsorbate by finite differences in our DFT code, 6 runs (126 atoms): 1,220 to 2,429 s each on 16 vCPUs (AMD EPYC, Intel Xeon)."]}